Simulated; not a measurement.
{"formula": "AuGa4Se7", "space_group": "Pmn2_1", "property": "Bader charges", "method": {"name": "r²SCAN+rVV10, with Bader's analysis of the density", "program": "our DFT code", "known_error": "In our tests on over 100 crystals, our DFT code's and VASP's mean charges of an element differed by 0.01 e in the median, and by about 0.3 e at most, in perchlorates, where our DFT code's match a calculation with all the electrons."}, "notes": ["Sites are numbered by element in the order of the structure's list, and are given only where an element's atoms differ by 0.05 e or more.", "A Bader charge is not an oxidation state: in a salt it's usually smaller, and in an alloy it also counts how the atoms share the space.", "Our own script averages the atoms' charges, and gives any maximum of the density on a bond between two like atoms of a non-metal or metalloid to those atoms.", "Electrons between the atoms, as in an electride, count as an atom's unless the density has a maximum there.", "The values leave out spin–orbit coupling."], "structure": {"cell": {"a": 14.745, "b": 6.881, "c": 6.462}, "sites": [["Au", "2a", 0, 0.1532, 0], ["Ga", "4b", 0.1293, 0.6719, 0.1209], ["Ga", "4b", 0.2421, 0.8303, 0.6005], ["Se", "2a", 0, 0.8004, 0.9383], ["Se", "4b", 0.1115, 0.6592, 0.4833], ["Se", "4b", 0.1378, 0.3574, 0.9482], ["Se", "4b", 0.2361, 0.1649, 0.4781]], "relaxed_in": "r²SCAN+rVV10", "starting_structure": "a calculated one from the Alexandria database"}, "values": {"mean_charges_e": {"Au": 0.06, "Ga": 1.06, "Se": -0.61}, "charges_of_unlike_sites_e": {"Se1": -0.57, "Se2": -0.6, "Se3": -0.54, "Se4": -0.71}, "mean_basin_volumes_Å3": {"Au": 32.1, "Ga": 14.7, "Se": 32.0}}, "ground_state": {"method": "r²SCAN+rVV10", "program": "our DFT code", "energy_above_hull_meV_per_atom": 126, "magnetic_order": "none"}, "notes_on_the_results": {"notes": ["The basins leave out 4% of the cell, where the density is under 0.001 electrons per bohr³.", "The remaining notes are on the crystal's structure and ground state.", "The ground state's Fermi level lies about 0.3 eV below a gap of about 1.5 eV, with 2 holes between them for every 24 atoms."]}, "run_times": {"this_property": ["Our DFT code, r²SCAN+rVV10 single point with Bader charges (24 atoms, 144 k-points): 1.8 min on 16 vCPUs (Intel Xeon)."]}}